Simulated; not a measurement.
{"formula": "LaSeF", "space_group": "P-6m2", "property": "lattice thermal conductivity", "of": {"temperature_K": 300}, "method": {"name": "the phonons' Boltzmann equation with three-phonon, four-phonon and isotope scattering, and wave-like tunnelling between branches, on forces from r²SCAN", "program": "The DFT code, phono3py 4.13 and FourPhonon 1.3, with our own scripts for the force constants", "known_error": "In our test of r²SCAN near 300 K on 44 crystals that are bonded in three dimensions, it lay typically 13% above single crystals' measured values and 50% above polycrystals', and one in ten was off by a factor of 2."}, "notes": ["The crystal is taken as perfectly ordered, and any mixing of its elements on one kind of site, as in a solid solution, would usually lower the conductivity, and greatly if their masses differ widely.", "The conductivity is a mean over directions, for the perfect lattice as it is at 0 K, whether or not that survives to this temperature.", "The force constants were fitted to the forces in 96 randomly displaced supercells, with Born charges found by perturbation theory with r²SCAN.", "The strongest bonds set the cubic forces' share, which says little of a loosely held atom.", "The carriers' medians are weighted by the heat that each mode carries, and that of the free path needn't be the product of the other two. These medians follow whichever modes still carry the heat, so more scattering can raise them.", "Branches are counted from the lowest at each wavevector.", "The phonons' mesh has 4,913 wavevectors, and a listed mode's share of the heat is that of all its equivalent wavevectors together. The modes nearest Γ also stand for the longer waves that the mesh misses, so their shares, and those of the lowest frequencies, depend on the mesh.", "Tunnelling between branches is in the conductivity, and is left out of the shares of the heat and of the medians.", "The grains' walls are taken to scatter every phonon. The values by axis within one grain include tunnelling.", "Wavevectors q are in the reciprocal axes of the conventional cell.", "The remaining notes are on the crystal's structure and ground state.", "The gap in r²SCAN is typically 20 to 30% too narrow, by our tests."], "caution": "The crystal's structure or ground state is in some doubt; see the notes after the results.", "values": {"conductivity_W_per_m_K": 7.2, "conductivity_by_axis_W_per_m_K": {"a": 7.5, "b": 7.5, "c": 6.8}, "isotopically_pure_conductivity_W_per_m_K": 7.4, "conductivity_in_100_nm_grains_W_per_m_K": 5.3, "conductivity_by_axis_within_one_100_nm_grain_W_per_m_K": {"a": 5.4, "b": 5.4, "c": 5.1}, "frequency_below_which_heat_is_carried_in_100_nm_grains_cm-1": {"50%": 86, "90%": 133}, "percent_of_heat_by_the_lowest_three_branches_in_100_nm_grains": 85, "lattice_thermal_diffusivity_mm2_per_s": 4.0, "isochoric_heat_capacity_MJ_per_m3_K": 1.81, "heat_carriers": {"median_free_path_nm": 27, "median_speed_km_per_s": 2.5, "median_lifetime_ps": 10, "percent_of_heat_capacity_that_carries_half_the_heat": 3.8}, "frequency_below_which_heat_is_carried_cm-1": {"50%": 78, "90%": 124}, "percent_of_heat_by_frequency_cm-1": {"0 to 20": 3, "20 to 40": 14, "40 to 60": 13, "60 to 80": 22, "80 to 100": 21, "100 to 120": 15, "120 to 140": 5, "140 to 160": 2, "over 160": 4}, "percent_of_heat_by_branch": {"1": 18, "2": 39, "3": 32, "4": 2, "5": 3, "6": 4, "7 to 9": 2}, "modes_that_carry_the_most_heat": [{"branch": 3, "at": "q = (1/17, 0, 0)", "equivalent_wavevectors": 6, "frequency_cm-1": 29, "speed_km_per_s": 5.2, "lifetime_ps": 64, "percent_of_heat": 3.6}, {"branch": 2, "at": "q = (1/17, 0, 1/17)", "equivalent_wavevectors": 12, "frequency_cm-1": 22, "speed_km_per_s": 3.1, "lifetime_ps": 70, "percent_of_heat": 2.3}, {"branch": 3, "at": "q = (1/17, 0, 1/17)", "equivalent_wavevectors": 12, "frequency_cm-1": 34, "speed_km_per_s": 4.7, "lifetime_ps": 25, "percent_of_heat": 1.8}, {"branch": 2, "at": "q = (1/17, 0, 0)", "equivalent_wavevectors": 6, "frequency_cm-1": 14, "speed_km_per_s": 2.6, "lifetime_ps": 130, "percent_of_heat": 1.7}, {"branch": 3, "at": "q = (2/17, 1/17, 1/17)", "equivalent_wavevectors": 24, "frequency_cm-1": 74, "speed_km_per_s": 4.4, "lifetime_ps": 15, "percent_of_heat": 1.4}, {"branch": 3, "at": "q = (0, 0, 1/17)", "equivalent_wavevectors": 2, "frequency_cm-1": 22, "speed_km_per_s": 4.8, "lifetime_ps": 74, "percent_of_heat": 1.1}, {"branch": 1, "at": "q = (1/17, 0, 1/17)", "equivalent_wavevectors": 12, "frequency_cm-1": 18, "speed_km_per_s": 2.5, "lifetime_ps": 44, "percent_of_heat": 0.9}, {"branch": 3, "at": "q = (2/17, 1/17, 0)", "equivalent_wavevectors": 12, "frequency_cm-1": 72, "speed_km_per_s": 4.6, "lifetime_ps": 17, "percent_of_heat": 0.9}], "heat_capacity_weighted_anharmonic_linewidth_percent_of_frequency": 1.2, "cubic_forces_at_classical_thermal_displacements_percent_of_harmonic": 15, "four_phonon_percent_of_heat_carrying_phonons_scattering": 11, "tunnelling_percent_of_conductivity": 1}, "structure": {"cell": {"a": 4.199, "c": 4.206}, "sites": [["La", "1a", 0, 0, 0], ["Se", "1d", "1/3", "2/3", 0.5], ["F", "1e", "2/3", "1/3", 0]], "relaxed_in": "r²SCAN", "starting_structure": "a calculated one from the Alexandria database"}, "ground_state": {"method": "r²SCAN", "program": "dft", "energy_above_hull_meV_per_atom": 16, "magnetic_order": "none"}, "notes_on_the_results": {"notes": ["The conductivity would be 15% higher without four-phonon scattering, and 3% lower in the relaxation-time approximation.", "Our own correction for the longest sound waves, which phono3py's mesh samples poorly, gives 5% of the conductivity.", "By the fitted force constants, the lowest optical mode at Γ is 120 cm⁻¹, moving the atoms mostly along c, with 49% of its kinetic energy on Se and 41% on La; and the lowest mode of the waves that double the cell, at A, is 68 cm⁻¹, moving the atoms mostly perpendicular to c, with 93% of its kinetic energy on La. A mode can be low because its atoms are heavy, so these shares needn't show which atom is held most loosely.", "A separate calculation of its harmonic spectrum, by frozen waves, found no imaginary mode at its own wavevectors.", "The remaining notes are on the crystal's structure and ground state.", "The crystal lies 16 meV per atom above another structure of this formula, one from the Materials Project in space group P6_3/mmc."]}, "run_times": {"this_property": ["Drawing of randomly displaced supercells: 1 s on 4 vCPUs (AMD EPYC).", "r²SCAN single point, 96 runs: from 6 s (18 atoms, 12 k-points) to 40 s (27 atoms, 16 k-points) on 4 vCPUs, summing to 23 min.", "r²SCAN single point, 4 runs (30 atoms): from 10 s (18 k-points) to 23 s (36 k-points) on 16 vCPUs (Intel Xeon), summing to 65 s.", "r²SCAN DFPT permittivity and Born charges with their ground state (3 atoms, 7×7×7 k-mesh, further k-points of its own for the field's response): 20 s on 4 vCPUs (Intel Xeon).", "phono3py and FourPhonon, phonon Boltzmann transport with three-phonon scattering and randomly sampled four-phonon processes, after a fit of force constants to given forces (3 atoms, 4,913 three-phonon q-points): 2.8 min on 16 vCPUs (AMD EPYC).", "Together these used 2.6 vCPU-hours."]}}